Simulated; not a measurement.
{"material": "amorphous Si₃₈B₃₇H₂₅ at 2.259 g/cm³", "family": "covalent amorphous films", "design": {"base": "Si", "second": "H", "second_percent": 25, "third": "B", "third_percent": 37, "fourth": null, "fourth_percent": 0, "packing": 103}, "nominal_atomic_percent": {"B": 37.0, "H": 25.0, "Si": 38.0}, "method": "One cell of this glass, which learned potentials quenched from the melt and DFT then relaxed. One cell's values scatter about the glass's. Springs hindered gas molecules from forming while it was hot, and where there is Si they also hinder any O from bonding to C or H. The density is an input. So fast a quench leaves far more dangling bonds than a real film has, and the composition may really crystallise or unmix. VASP then calculated the cells in r²SCAN+rVV10 at one k-point, without spin. A cell counts as relaxed if no force is over 0.15 eV/Å. A learned potential proposes how the ions follow a strain or a field, and directions in which it slides are pinned. That can leave one cell's modulus a fifth too high. The moduli are Voigt's averages, an upper bound. Neighbours are counted within 0.4 Å of the sum of their covalent radii but not across four-membered rings, and their means are over the atoms other than hydrogen. The mean bond length averages each kind of bond's median, and leaves out bonds to hydrogen. The formation energy is from the elements' crystals and molecules, whose runs had their own cutoff and k-meshes, with no correction. The electrons' responses are plain r²SCAN's. The spectrum is of independent electrons on a finer mesh, with the empty bands raised by HSE06's shift. The index is at 633 nm, from ε∞ in a finite field, with that spectrum's dispersion. A defect's absorption can pull a cell's index below √ε∞.", "check_against_measurements": {"summary": "Against measurements on deposited films, at their measured densities, this method's mean error, and its root-mean-square error in a change, were: Young's modulus 15% high and 31% (9 cases, and 4 with no value); index 31% high and 76% (10 cases, and 7 with no value); dielectric constant κ 4% low and 23% (13 cases, and 1 with no value). Over amorphous materials of all sorts, they were 1% high and 2% for 50 bond lengths, and 1% high and 13% for 53 coordination numbers. The index did no better than predicting no change. No formation energy or thermal conductivity was compared.", "properties": {"Young's modulus": {"bar": "missed, with an error in a change of 31%, against a bar of 22% and 143% for predicting no change", "least_change_taken_as_resolved": "37%"}, "dielectric constant κ": {"bar": "missed, with an error in a change of 23%, against a bar of 15% and 40% for predicting no change", "least_change_taken_as_resolved": "27%"}, "mean bond length": {"bar": "missed, with an error in a change of 2.7% among films, against a bar of 2% and 22% for predicting no change", "least_change_taken_as_resolved": "4%"}, "mean coordination number": {"bar": "missed, with an error in a change of 13% (15% among films), against a bar of 10% and 69% for predicting no change", "least_change_taken_as_resolved": "17%"}}, "failed": {"refractive index": "an error in a change of 76%, against a bar of 3.5% and 18% for predicting no change"}}, "atoms_in_the_cell": {"B": 44, "H": 30, "Si": 45}, "density_g_per_cm3": 2.259, "youngs_modulus_gpa": 126.323, "mean_coordination": 5.101, "mean_bond_length_angstrom": 2.012, "formation_energy_ev_per_atom": 0.164, "pressure_gpa": 6.2, "bulk_modulus_gpa": 85.821, "shear_modulus_gpa": 50.341, "failures": [], "structure_from_the_learned_potential": {"cubic_cell_side_angstrom": 10.916, "positions_angstrom": {"B": [[10.131, 9.097, 1.713], [5.542, 10.069, 6.623], [10.701, 0.025, 6.427], [3.34, 8.854, 5.517], [9.416, 10.288, 8.92], [9.975, 7.918, 4.829], [5.269, 10.827, 5.078], [0.136, 0.198, 9.233], [7.587, 7.444, 2.255], [9.858, 5.169, 5.812], [9.798, 7.92, 0.453], [8.421, 0.603, 8.027], [6.538, 9.641, 5.291], [10.079, 5.143, 4.069], [9.327, 7.627, 2.155], [9.268, 10.238, 7.186], [8.995, 6.374, 4.767], [2.749, 2.926, 10.297], [0.627, 7.582, 4.163], [0.724, 5.895, 3.663], [1.44, 6.377, 5.186], [4.322, 8.881, 6.953], [5.502, 9.554, 3.889], [3.519, 0.914, 1.638], [0.069, 1.884, 8.563], [2.947, 2.446, 1.029], [9.379, 2.139, 7.819], [4.578, 7.63, 5.747], [0.414, 5.956, 6.534], [5.949, 8.084, 4.762], [9.204, 0.98, 6.525], [10.781, 1.768, 6.84], [0.514, 4.875, 5.155], [10.12, 6.824, 3.455], [8.527, 6.606, 1.007], [0.461, 7.622, 5.914], [2.811, 1.211, 10.89], [3.89, 10.027, 4.369], [0.834, 0.585, 7.695], [10.843, 10.012, 7.949], [3.431, 0.011, 9.844], [4.309, 8.311, 4.16], [3.935, 10.381, 6.093], [5.974, 8.413, 6.456]], "H": [[8.824, 3.181, 7.821], [9.397, 0.408, 4.142], [0.47, 8.982, 8.116], [8.689, 9.312, 6.74], [6.861, 1.744, 4.157], [7.951, 6.427, 10.883], [4.432, 0.231, 1.304], [8.833, 5.528, 1.461], [8.477, 1.26, 5.632], [0.95, 8.44, 6.562], [7.657, 9.968, 5.232], [6.767, 7.876, 7.168], [4.092, 2.28, 6.125], [5.836, 9.755, 2.771], [6.335, 0.788, 2.23], [3.858, 8.659, 8.024], [1.992, 0.607, 7.566], [6.122, 10.561, 7.536], [2.199, 8.721, 5.602], [9.477, 8.974, 4.677], [3.015, 9.777, 9.992], [9.31, 4.292, 6.37], [0.249, 10.532, 5.42], [3.235, 0.294, 6.54], [4.365, 6.482, 5.987], [5.462, 1.052, 4.868], [8.221, 10.059, 3.536], [3.291, 8.393, 1.431], [2.601, 6.343, 5.327], [3.338, 0.262, 8.685]], "Si": [[3.885, 7.44, 2.41], [10.508, 0.128, 1.456], [2.897, 4.827, 0.319], [2.591, 10.855, 3.126], [6.555, 0.979, 8.513], [1.028, 3.024, 5.761], [1.478, 1.843, 3.868], [5.419, 10.659, 10.126], [5.966, 4.831, 4.256], [3.215, 3.66, 6.032], [2.115, 6.779, 10.068], [4.171, 3.451, 9.069], [4.561, 2.555, 2.27], [1.369, 5.459, 8.232], [6.199, 8.489, 10.014], [6.272, 3.586, 0.982], [5.141, 5.453, 0.229], [1.004, 3.388, 9.406], [1.417, 3.279, 1.974], [6.519, 4.138, 6.431], [5.95, 7.437, 1.197], [5.335, 6.473, 9.013], [8.095, 9.376, 2.249], [8.567, 3.64, 1.265], [9.267, 3.482, 3.407], [6.483, 3.201, 9.622], [7.174, 6.728, 4.032], [10.233, 1.363, 3.393], [10.714, 6.272, 10.439], [1.036, 9.028, 2.798], [7.391, 3.053, 4.558], [5.221, 2.438, 7.324], [2.4, 5.505, 2.587], [7.186, 5.152, 8.45], [0.967, 8.446, 0.487], [3.663, 5.278, 7.738], [8.666, 1.408, 0.809], [6.859, 0.055, 1.041], [9.588, 7.007, 6.628], [1.305, 10.746, 10.748], [3.834, 4.12, 3.833], [8.599, 8.694, 9.886], [10.692, 4.072, 0.375], [8.972, 6.645, 8.805], [9.394, 1.263, 9.648]]}}, "structure_relaxed_by_dft": {"cubic_cell_side_angstrom": 10.916, "positions_angstrom": {"B": [[10.14, 9.154, 1.705], [5.528, 10.115, 6.61], [10.739, 10.907, 6.41], [3.381, 8.826, 5.456], [9.35, 10.287, 8.864], [9.99, 7.948, 4.832], [5.268, 10.882, 5.063], [0.043, 0.223, 9.219], [7.606, 7.435, 2.187], [9.868, 5.194, 5.831], [9.743, 8.012, 0.404], [8.347, 0.566, 7.895], [6.591, 9.717, 5.299], [10.115, 5.148, 4.086], [9.347, 7.68, 2.205], [9.281, 10.2, 7.121], [9.019, 6.377, 4.759], [2.75, 2.866, 10.213], [0.657, 7.599, 4.177], [0.75, 5.908, 3.698], [1.464, 6.407, 5.226], [4.331, 8.864, 6.905], [5.562, 9.606, 3.889], [3.516, 0.931, 1.645], [10.892, 1.898, 8.54], [2.927, 2.49, 1.021], [9.292, 2.119, 7.706], [4.661, 7.63, 5.706], [0.409, 5.998, 6.564], [6.039, 8.134, 4.738], [9.219, 0.926, 6.419], [10.762, 1.747, 6.806], [0.54, 4.898, 5.194], [10.151, 6.836, 3.469], [8.679, 6.584, 0.992], [0.48, 7.671, 5.928], [2.987, 1.257, 10.859], [3.92, 10.032, 4.337], [0.813, 0.592, 7.72], [10.824, 10.007, 7.948], [3.275, 10.706, 10.053], [4.39, 8.333, 4.127], [3.911, 10.367, 6.056], [6.027, 8.461, 6.438]], "H": [[8.731, 3.162, 7.691], [9.751, 0.385, 4.157], [0.432, 8.966, 8.173], [8.711, 9.263, 6.676], [6.934, 1.686, 4.088], [8.012, 6.304, 0.008], [4.444, 0.235, 1.368], [8.995, 5.567, 1.564], [8.543, 1.157, 5.477], [0.967, 8.504, 6.567], [7.708, 10.061, 5.231], [6.805, 7.957, 7.197], [4.06, 2.285, 6.062], [5.925, 9.809, 2.779], [6.297, 0.854, 2.149], [3.886, 8.647, 7.99], [1.986, 0.654, 7.687], [5.745, 10.213, 7.831], [2.251, 8.643, 5.497], [9.48, 8.998, 4.638], [3.371, 9.709, 10.748], [9.307, 4.322, 6.392], [0.338, 10.481, 5.43], [3.19, 0.258, 6.525], [4.5, 6.471, 5.911], [5.429, 1.121, 4.871], [8.189, 10.192, 3.377], [3.186, 8.423, 1.516], [2.633, 6.4, 5.374], [2.999, 10.491, 8.908]], "Si": [[3.915, 7.459, 2.395], [10.487, 0.22, 1.408], [2.977, 4.631, 0.437], [2.596, 10.866, 3.126], [6.372, 0.715, 8.122], [1.027, 3.026, 5.797], [1.689, 1.928, 3.928], [5.344, 10.743, 10.062], [6.029, 4.799, 4.146], [3.181, 3.811, 6.089], [1.969, 6.581, 10.311], [4.182, 3.432, 9.004], [4.529, 2.55, 2.345], [1.245, 5.467, 8.318], [6.126, 8.538, 10.048], [6.308, 3.774, 1.354], [5.153, 5.398, 0.129], [0.959, 3.364, 9.41], [1.392, 3.325, 2.005], [6.558, 4.096, 6.346], [5.932, 7.378, 1.174], [5.329, 6.579, 8.929], [8.063, 9.418, 2.128], [8.604, 3.56, 1.304], [9.358, 3.457, 3.423], [6.356, 3.536, 9.907], [7.218, 6.73, 4.003], [10.454, 1.413, 3.37], [10.427, 6.235, 10.431], [1.014, 9.042, 2.796], [7.457, 2.991, 4.534], [5.154, 2.464, 7.199], [2.442, 5.545, 2.647], [7.12, 5.175, 8.356], [0.918, 8.432, 0.466], [3.58, 5.373, 7.889], [8.615, 1.397, 0.688], [6.79, 0.102, 0.967], [9.588, 7.049, 6.6], [1.221, 10.636, 10.693], [3.85, 4.167, 3.873], [8.517, 8.735, 9.845], [10.665, 4.063, 0.357], [8.832, 6.71, 8.723], [9.26, 1.281, 9.526]]}}, "run_times": ["melt and quenches on learned NEPs in LAMMPS, and an anneal on PET-MAD-S 1.6, 6 runs (119 to 123 atoms): 4,794 to 7,134 s each on 4 vCPUs (AMD EPYC, Intel Xeon).", "r²SCAN+rVV10 relaxation in VASP, 6 runs (119 to 123 atoms): 498 to 780 s each on 16 vCPUs (AMD EPYC, Intel Xeon).", "r²SCAN response to a field in VASP, 4 runs (119 to 123 atoms): 856 to 1,362 s each on 16 vCPUs (AMD EPYC).", "r²SCAN+rVV10 force constants in VASP, with no result: 360 s on 16 vCPUs (AMD EPYC).", "r²SCAN+rVV10 elastic constants in VASP, 5 runs (119 to 123 atoms): 629 to 1,129 s each on 16 vCPUs (AMD EPYC).", "HSE06 levels in VASP, 4 runs (119 to 123 atoms): 54 to 97 s each on 16 vCPUs (AMD EPYC, Intel Xeon).", "r²SCAN optical spectrum in VASP, 4 runs (119 to 123 atoms): 196 to 411 s each on 16 vCPUs (AMD EPYC, Intel Xeon).", "r²SCAN+rVV10 force constants in VASP, 3 runs (119 to 123 atoms): 331 to 558 s each on 16 vCPUs (AMD EPYC, Intel Xeon).", "r²SCAN+rVV10 elastic constants in VASP, with no result: 337 s on 16 vCPUs (AMD EPYC)."]}